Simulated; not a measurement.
{"formula": "CaZnGe", "space_group": "P6_3/mmc", "property": "electric field gradients and quadrupole couplings", "method": {"name": "r²SCAN", "program": "dft", "known_error": "In our tests on 74 crystals, 83 quadrupole couplings of various elements lay typically 10% from the measured ones, and within 25% four times in five, though small ones can be far off."}, "notes": ["The gradients are for atoms at rest. Vzz is the tensor's principal value of largest size. A coupling is the size of eQVzz/h, for the isotope's tabulated quadrupole moment Q (Stone, IAEA, INDC(NDS)-0833, 2021). A site's number counts its element's sites in the structure's order.", "The remaining notes are on the crystal's structure and ground state.", "A crystal with this formula and space group has been made, but this one began from another, predicted structure, and needn't have the same arrangement of atoms."], "caution": "Some of these results are doubtful; see the notes after them.", "values": {"sites": {"Ca1": {"Vzz_1e21_V_per_m2": 0.07, "asymmetry": 0.0, "isotope": "43Ca", "quadrupole_coupling_size_MHz": 0.073, "highest_NQR_line_MHz": 0.016}, "Ca2": {"Vzz_1e21_V_per_m2": -0.62, "asymmetry": 0.0, "isotope": "43Ca", "quadrupole_coupling_size_MHz": 0.613, "highest_NQR_line_MHz": 0.131}, "Zn": {"Vzz_1e21_V_per_m2": 9.64, "asymmetry": 0.0, "Vzz_axis": "along c", "isotope": "67Zn", "quadrupole_coupling_size_MHz": 28.4, "highest_NQR_line_MHz": 8.53}, "Ge": {"Vzz_1e21_V_per_m2": null}}}, "structure": {"cell": {"a": 4.222, "c": 17.044}, "sites": [["Ca", "2a", 0, 0, 0], ["Ca", "2b", 0, 0, 0.25], ["Zn", "4f", "1/3", "2/3", 0.1254], ["Ge", "4f", "1/3", "2/3", 0.6224]], "relaxed_in": "r²SCAN", "starting_structure": "a calculated one from the Alexandria database"}, "ground_state": {"method": "r²SCAN", "program": "dft", "energy_above_hull_meV_per_atom": 28, "magnetic_order": "none"}, "notes_on_the_results": {"notes": ["In 10²¹ V/m², Vzz comes out as −0.57 (asymmetry 0.00) at Ge. That isn't given as a value, since it changes much with the k-points.", "At Ca1 and Ca2, a coarser mesh of k-points may change the gradient by up to a quarter, or by 0.04 × 10²¹ V/m² where it is small.", "The remaining notes are on the crystal's structure and ground state.", "The crystal lies 28 meV per atom above another structure of this formula, one from the Materials Project in space group P6_3/mmc too but with its atoms arranged differently."]}, "run_times": {"this_property": ["r²SCAN single point with electric field gradients (12 atoms, 900 k-points): 18 s on 16 vCPUs (Intel Xeon).", "r²SCAN single point with electric field gradients (12 atoms, 432 k-points): 31 s on 4 vCPUs (Intel Xeon).", "Together these used 6.9 vCPU-minutes."]}}